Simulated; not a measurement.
{"property": "formation energy and charge levels of a defect in a 2D semiconductor or insulator", "host": "monolayer HfS₂ (1T)", "formula": "HfS2", "defect": "Nb on a site of Hf", "symbol": "Nb_Hf", "series": ["Atoms on a site of Hf, in monolayer HfS₂, with what is put in changing", "Monolayers with Nb on the site of a cation, with the host changing"], "method": "Plane-wave PAW DFT in our DFT code, on a free-standing monolayer that repeats only in its plane, with no symmetry and no vibrations. r²SCAN+rVV10 made 44 rough relaxations in a cell of 36 sites at one k-point, from different sites, remade bonds, random moves and net spins, and from the lowest neutral shapes among 120 relaxations in the learned potential PET-MAD and in another. r²SCAN+rVV10 relaxed the lowest few at each charge in the main cell of 108 sites at Γ, and HSE06, which has no dispersion here, relaxed the lowest few of those, and each charge's shape at the next. r²SCAN+rVV10 also tried HSE06's lowest. rev-vdW-DF2 relaxed only r²SCAN+rVV10's lowest, or failing that HSE06's. Each of these three functionals has its own lattice, which is held. Forces were brought under 0.025 eV/Å. The charges from −2 to +2 were tried. The screened hybrid is a single point on HSE06's structure. It is r²SCAN with a share of exact exchange that follows the sheet's calculated screening, from 10% at short range to 100% at long range. Spin–orbit coupling is only in the values that name it, which are single points with any moment along the normal. Each listed charge's lowest state in the main cell was tested by our DFT code's search for lower electronic states. A charged cell is corrected to a lone defect by our own form of the dielectric-slab correction (after Komsa and others, Phys. Rev. X 4, 031044), with r²SCAN+rVV10's static polarisabilities and the far atoms' potentials.", "lab_check_and_known_error": "This kind missed its lab check for levels, sites and ionisation energies, and passed it for the type of doping. The levels were measured by tunnelling in Mo and W dichalcogenides on substrates, while these sheets are free, and are themselves uncertain by 0.1 to 0.35 eV. With spin–orbit shifts added, HSE06's one-electron levels missed 21 measured depths by 0.30 eV on average (14% of the gap, against a mark of 10%), mostly by being shallower, and ordered 87% of clearly different pairs rightly. Its charge transition levels missed 12 by 0.29 eV (15%), the screened hybrid's by 0.27 (14%), and both ordered only 55% rightly. HSE06 had the measured type of doping in 24 of 26 cases, and the site, shape or spin in 10 of 14, some of them measured on thicker crystals, and two hosts' ionisation energies missed by 3% on average. Before doubtful measurements were set aside those were 25 of 29, 10 of 15 and, for three hosts, 6%. No formation energy was checked against a measurement. In r²SCAN+rVV10, and mostly in Mo and W dichalcogenides, a cell about twice as large moved formation energies and levels by 0.02 eV on average (under 1% of the mean energy or gap), though a shallow carrier's can move by 0.2. In that functional VASP repeated 49 formation energies to 0.02 eV on average (0.7% of their mean size), and 99 levels to under 0.01 eV (0.3% of the gap). In 59 cases from across this kind, a search with three times the starts found an HSE06 state that was over 0.1 eV lower (4% of a typical gap) at 10 of 195 charges, by up to 0.85 eV, though at none in a Mo or W dichalcogenide.", "definitions": "A defect counts as named while its guests stay near their sites and no other atom leaves its own by most of a bond. Other defects of the same atoms, such as swaps, weren't searched in full. Charge transition levels are thermodynamic, between the lowest shapes and spins found at each charge, and include the weakly screened energy of charging a sheet in vacuum. Of the band gaps, only the screened hybrid's and G₀W₀'s have that energy too, so a level just beyond another method's edge (a negative depth) can be inside a free sheet's gap. The screened hybrid's depths can be a few tenths of an eV too large, as its gap is mostly wider than G₀W₀'s and lacks spin–orbit coupling. A substrate or a dielectric would narrow the gap, and make donors and acceptors shallower. A carrier spreads over the cell if its mean weight on the outer half of the atoms is over 60% of that on all. A charge that is only such a carrier isn't counted, and a method that doesn't hold a charge has no value for its levels. A defect that is positive at mid-gap acts as a donor, and one that is negative as an acceptor, while a neutral one may still be a deep trap. There two charges are given where a level lies within 0.1 eV, and a neutral defect's spread carrier counts as given up. The screening length is 2π times the in-plane polarisability. One-electron levels are Kohn–Sham eigenvalues above that method's valence band, aligned by the far atoms with no charge correction. They're among the ten bands on either side of the last filled one, less those that spread over the cell. Without spin or spin–orbit coupling each holds two electrons. HSE06's solid reservoirs have r²SCAN+rVV10's cells, which are scaled to its own minimum unless they hold layers, chains or molecules. In a limit that is rich in one of the host's elements, the monolayer sets the other's, and no further compound is considered. A method in which the monolayer is unstable against its elements has no such limits. Heights count from the bent sheet, and nearest atoms are in Å from the defect's middle, with z along the normal. Moments are Hirshfeld's. A small v is a vacancy.", "notes": ["At the charge +2, r²SCAN+rVV10 didn't hold a further hole at the defect."], "host_values": {"lattice_constants_Å": {"HSE06": [3.649], "r²SCAN+rVV10": [3.633], "rev-vdW-DF2": [3.629]}, "bonds_in_HSE06_Å": {"Hf–S": [2.55]}, "band_gap_eV": {"HSE06": 2.18, "screened hybrid": 3.05, "r²SCAN+rVV10": 1.63, "rev-vdW-DF2": 1.22, "r²SCAN+rVV10 with spin–orbit coupling": 1.56, "G₀W₀ from r²SCAN, on HSE06's structure": 3.04}, "valence_band_from_the_vacuum_eV": {"HSE06": -7.06, "screened hybrid": -7.5, "r²SCAN+rVV10": -6.71, "rev-vdW-DF2": -6.52, "r²SCAN+rVV10 with spin–orbit coupling": -6.64}, "static_screening_length_in_r²SCAN+rVV10_Å": 101.8, "carriers_trapped_by_the_perfect_sheet": {"about": "In the same cells and methods, the sheet with no defect was searched for a pair of holes or of electrons that traps itself, from joined atoms and broken bonds, and in HSE06 for a single carrier, from a few distortions. A positive depth means that they are lower trapped than in the band, and a negative one that the state is metastable. No barrier to trapping was calculated, and none of this was checked against a measurement.", "states": [{"carriers": "two holes", "structure_in_HSE06": "Of the host's atoms, these have drawn together: S–S from 3.65 to 2.09 Å. Of the host's atoms, these have drawn apart: Hf–S from 2.55 to 3.66 Å (×2). The sheet bends by 0.2 Å across the cell.", "transition": "(+2/0)", "above_the_valence_band_eV": {"HSE06": -0.27, "screened hybrid": 0.06, "r²SCAN+rVV10": -0.7}}]}, "formation_energy_eV_per_formula_unit": {"HSE06": -5.32, "r²SCAN+rVV10": -5.21, "rev-vdW-DF2": -4.72}}, "formation_energy_when_neutral_eV": {"from bcc Nb and hcp Hf": {"HSE06": 2.37, "r²SCAN+rVV10": 2.43, "rev-vdW-DF2": 2.29}, "on the two limits": "They are lower bounds, since a guest's own compounds with the host's elements may form first, which can raise them by several eV.", "Hf-rich, with Nb from bcc Nb": {"HSE06": 2.37, "r²SCAN+rVV10": 2.43, "rev-vdW-DF2": 2.29}, "S-rich, with Nb from bcc Nb": {"HSE06": -2.95, "r²SCAN+rVV10": -2.78, "rev-vdW-DF2": -2.43}}, "charge_with_the_Fermi_level_at_mid_gap": {"HSE06": "+1 or 0", "screened hybrid": "+1 or 0", "r²SCAN+rVV10": "+1 or 0", "rev-vdW-DF2": "+1 or 0"}, "charges_stable_within_the_gap": {"HSE06": [1, 0, -1], "screened hybrid": [1, 0, -1, -2]}, "charge_transition_levels": [{"transition": "(+1/0)", "from_the_vacuum_eV": {"HSE06": -6.01, "screened hybrid": -6.02, "r²SCAN+rVV10": -5.89, "rev-vdW-DF2": -5.85, "r²SCAN+rVV10 with spin–orbit coupling": -5.88}, "above_the_valence_band_eV": {"HSE06": 1.05, "screened hybrid": 1.47, "r²SCAN+rVV10": 0.82, "rev-vdW-DF2": 0.67, "r²SCAN+rVV10 with spin–orbit coupling": 0.76}, "below_the_conduction_band_eV": {"HSE06": 1.13, "screened hybrid": 1.58, "r²SCAN+rVV10": 0.8, "rev-vdW-DF2": 0.55, "r²SCAN+rVV10 with spin–orbit coupling": 0.81}}, {"transition": "(0/-1)", "from_the_vacuum_eV": {"HSE06": -5.33, "screened hybrid": -5.38, "r²SCAN+rVV10": -5.33, "rev-vdW-DF2": -5.37, "r²SCAN+rVV10 with spin–orbit coupling": -5.33}, "above_the_valence_band_eV": {"HSE06": 1.73, "screened hybrid": 2.12, "r²SCAN+rVV10": 1.38, "rev-vdW-DF2": 1.14, "r²SCAN+rVV10 with spin–orbit coupling": 1.31}, "below_the_conduction_band_eV": {"HSE06": 0.45, "screened hybrid": 0.94, "r²SCAN+rVV10": 0.25, "rev-vdW-DF2": 0.08, "r²SCAN+rVV10 with spin–orbit coupling": 0.25}}, {"transition": "(-1/-2)", "from_the_vacuum_eV": {"HSE06": -4.59, "screened hybrid": -4.62, "r²SCAN+rVV10": -4.71, "rev-vdW-DF2": -4.9, "r²SCAN+rVV10 with spin–orbit coupling": -4.71}, "above_the_valence_band_eV": {"HSE06": 2.46, "screened hybrid": 2.88, "r²SCAN+rVV10": 2.0, "rev-vdW-DF2": 1.62, "r²SCAN+rVV10 with spin–orbit coupling": 1.94}, "below_the_conduction_band_eV": {"HSE06": -0.28, "screened hybrid": 0.18, "r²SCAN+rVV10": -0.37, "rev-vdW-DF2": -0.39, "r²SCAN+rVV10 with spin–orbit coupling": -0.37}}], "agreement_of_the_methods": "HSE06, r²SCAN+rVV10 and rev-vdW-DF2 agree on the sign of the formation energy from the elements, and span 0.14 eV, or 6% of the largest. HSE06, screened hybrid, r²SCAN+rVV10 and rev-vdW-DF2 agree on its charge at mid-gap, though a level lies close to there. From the vacuum, the 4 functionals' (+1/0) levels span 0.17 eV, or 8% of HSE06's gap. From the vacuum, the 4 functionals' (0/-1) levels span 0.05 eV, or 2% of HSE06's gap. From the vacuum, the 4 functionals' (-1/-2) levels span 0.31 eV, or 14% of HSE06's gap.", "states": [{"charge": 1, "method": "HSE06", "net_spin_μB": 0, "structure": "One Nb lies 0.07 Å along the normal from a site of Hf, with 6 S at 2.42, 2.44, 2.46 (×2), 2.48 and 2.51 Å and 6 Hf at 3.66 (×3) and 3.67 (×3) Å.", "Bader_charges_e": ["Nb +2.17"], "one_electron_levels_in_the_gap_eV": {"HSE06": ["1.76 (×3): empty, 43% on Nb, 37% on S, 20% on Hf"], "r²SCAN+rVV10 with spin–orbit coupling": ["1.11 (×4): empty", "1.16 (×2): empty"]}, "charge_correction_eV": 0.47, "nearest_atoms": ["Nb 0.00 0.00 -0.07", "S -0.01 -2.01 -1.42", "S 1.74 1.04 -1.42", "S 1.72 -0.98 1.40", "S -1.75 -0.98 1.40", "S -0.01 2.03 1.40", "S -1.77 1.04 -1.42", "Hf 1.83 -3.16 0.02", "Hf -1.83 3.19 0.02", "Hf 3.66 0.02 0.01", "Hf -1.86 -3.15 0.03", "Hf 1.81 3.20 0.03", "Hf -3.67 0.02 0.01"]}, {"charge": 0, "method": "HSE06", "net_spin_μB": 1, "structure": "One Nb lies on a site of Hf, with 6 S at 2.46 (×2) and 2.53 (×4) Å and 6 Hf at 3.58 (×2) and 3.64 (×4) Å.", "largest_moments_μB": ["Nb 0.70"], "Bader_charges_e": ["Nb +1.96"], "one_electron_levels_in_the_gap_eV": {"HSE06": ["0.74: up, filled, 51% on Nb, 38% on S, 11% on Hf", "1.96 (×2): up, empty, 38% on S, 32% on Nb, 30% on Hf", "2.10 (×2): down, empty, 43% on Hf, 40% on S, 17% on Nb"], "r²SCAN+rVV10 with spin–orbit coupling": ["0.81: filled", "1.26: empty", "1.30: empty", "1.44 (×2): empty"]}, "nearest_atoms": ["Nb 0.00 0.00 0.00", "S 1.76 -1.02 1.39", "S -1.77 1.03 -1.39", "S 0.00 -2.06 -1.46", "S 0.00 2.07 1.45", "S 1.79 1.04 -1.46", "S -1.79 -1.03 1.45", "Hf -1.80 -3.10 0.00", "Hf 1.79 3.11 0.00", "Hf -1.82 3.16 0.05", "Hf 1.81 -3.16 -0.05", "Hf 3.64 0.01 -0.06", "Hf -3.64 0.00 0.05"]}, {"charge": -1, "method": "HSE06", "net_spin_μB": 2, "structure": "One Nb lies on a site of Hf, with 6 S at 2.55 (×4) and 2.57 (×2) Å and 6 Hf at 3.57 (×4) and 3.59 (×2) Å.", "largest_moments_μB": ["Nb 1.27", "S 0.06", "S 0.06", "S 0.05", "S 0.05", "Hf 0.05", "Hf 0.05"], "Bader_charges_e": ["Nb +1.74"], "one_electron_levels_in_the_gap_eV": {"HSE06": ["1.06 (×2): up, filled, 50% on Nb, 36% on S, 15% on Hf", "2.10: up, empty, 42% on Hf, 40% on S, 18% on Nb"], "r²SCAN+rVV10 with spin–orbit coupling": ["0.97: filled", "1.00: filled", "1.40: empty"]}, "charge_correction_eV": 0.47, "nearest_atoms": ["Nb 0.00 0.00 0.00", "S 0.01 -2.10 -1.45", "S 1.82 -1.05 1.45", "S -1.82 1.06 -1.45", "S -0.01 2.10 1.45", "S 1.82 1.05 -1.47", "S -1.82 -1.05 1.48", "Hf -1.79 -3.09 0.02", "Hf 3.57 0.00 -0.01", "Hf 1.78 3.09 -0.01", "Hf -3.57 0.00 0.01", "Hf 1.80 -3.11 0.00", "Hf -1.80 3.11 0.00"]}, {"charge": -2, "method": "HSE06", "net_spin_μB": 3, "structure": "One Nb lies on a site of Hf, with 6 S at 2.58 Å and 6 Hf at 3.52 Å.", "largest_moments_μB": ["Nb 1.63", "Hf 0.10", "Hf 0.10", "Hf 0.10", "Hf 0.09", "Hf 0.09", "Hf 0.09"], "Bader_charges_e": ["Nb +1.57"], "one_electron_levels_in_the_gap_eV": {"HSE06": ["1.38 (×2): up, filled, 44% on Nb, 35% on S, 20% on Hf", "1.49: up, filled, 47% on Nb, 34% on S, 19% on Hf"], "r²SCAN+rVV10 with spin–orbit coupling": ["1.15 (×2): filled", "1.25: filled"]}, "charge_correction_eV": 1.9, "nearest_atoms": ["Nb 0.00 0.00 0.00", "S 1.82 -1.05 1.49", "S 0.00 2.11 1.49", "S 0.00 -2.10 -1.50", "S -1.83 1.06 -1.49", "S 1.82 1.06 -1.50", "S -1.83 -1.05 1.49", "Hf 1.76 -3.05 0.00", "Hf -1.77 -3.05 0.00", "Hf 3.52 0.00 0.00", "Hf 1.76 3.06 0.00", "Hf -1.77 3.06 0.00", "Hf -3.53 0.01 0.00"], "next_states_found": [{"higher_by_eV": {"HSE06": 0.24}, "net_spin_μB": 1, "structure": "One Nb lies on a site of Hf, with 6 S at 2.56 Å and 6 Hf at 3.56 Å."}]}], "run_times": ["r²SCAN+rVV10 single point in our DFT code (36 atoms): 14 s on 4 vCPUs (AMD EPYC).", "r²SCAN+rVV10 rough relaxations of the search, up to eight in turn, in our DFT code, 12 runs (36 atoms): 37 to 1,154 s each on 4 vCPUs (AMD EPYC, Intel Xeon).", "relaxations with a learned potential, and not DFT (36 atoms): 14 s on one shared H100.", "relaxations with the learned potential PET-MAD, and not DFT (36 atoms): 59 s on 16 vCPUs (Intel Xeon).", "r²SCAN+rVV10 single point in our DFT code, 6 runs (108 atoms): 43 to 142 s each on 16 vCPUs (AMD EPYC).", "r²SCAN+rVV10 relaxation in our DFT code, 8 runs (108 atoms): 120 to 228 s each on 16 vCPUs (AMD EPYC).", "HSE06 single point in our DFT code (108 atoms): 17 s on one H200.", "HSE06 relaxation in our DFT code, 5 runs (108 atoms): 13 to 30 s each on one H200.", "HSE06 search for a lower electronic state in our DFT code, 3 runs (108 atoms): 39 to 77 s each on one H200.", "r²SCAN+rVV10 search for a lower electronic state in our DFT code, 4 runs (108 atoms): 201 to 489 s each on 16 vCPUs (AMD EPYC).", "screened hybrid single point in our DFT code (108 atoms): 38 s on one H200.", "screened hybrid single point with a search for a lower electronic state in our DFT code, 4 runs (108 atoms): 47 to 138 s each on one H200.", "rev-vdW-DF2 single point in our DFT code (108 atoms): 30 s on 16 vCPUs (AMD EPYC).", "rev-vdW-DF2 relaxation with a search for a lower electronic state in our DFT code, 4 runs (108 atoms): 76 to 323 s each on 16 vCPUs (AMD EPYC).", "r²SCAN+rVV10 spin–orbit single point in our DFT code (108 atoms): 22 s on one H100.", "r²SCAN+rVV10 spin–orbit single point with a search for a lower electronic state in our DFT code, 4 runs (108 atoms): 18 to 45 s each on one H200.", "HSE06 search for a lower electronic state in our DFT code (108 atoms): 35 s on one H100."]}